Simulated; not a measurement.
{"formula": "Pd5Au7", "space_group": "C2/m", "property": "Bader charges", "method": {"name": "r²SCAN, with Bader's analysis of the density", "program": "our DFT code", "known_error": "In our tests on over 100 crystals, our DFT code's and VASP's mean charges of an element differed by 0.01 e in the median, and by about 0.3 e at most, in perchlorates, where our DFT code's match a calculation with all the electrons."}, "notes": ["Sites are numbered by element in the order of the structure's list, and are given only where an element's atoms differ by 0.05 e or more.", "A Bader charge is not an oxidation state: in a salt it's usually smaller, and in an alloy it also counts how the atoms share the space.", "Our own script averages the atoms' charges, and gives any maximum of the density on a bond between two like atoms of a non-metal or metalloid to those atoms.", "Electrons between the atoms, as in an electride, count as an atom's unless the density has a maximum there.", "The values leave out spin–orbit coupling."], "structure": {"cell": {"a": 8.659, "b": 4.78, "c": 10.021, "beta": 106.66}, "sites": [["Pd", "2a", 0, 0, 0], ["Pd", "4i", 0.1666, 0, 0.4987], ["Pd", "4i", 0.2518, 0, 0.2508], ["Au", "2d", 0, 0.5, 0.5], ["Au", "4i", 0.08, 0, 0.7472], ["Au", "4i", 0.3326, 0, -0.0005], ["Au", "4i", 0.413, 0, 0.7468]], "relaxed_in": "r²SCAN", "starting_structure": "a calculated one from the Alexandria database"}, "values": {"mean_charges_e": {"Pd": 0.07, "Au": -0.05}, "charges_of_unlike_sites_e": {"Au1": -0.1, "Au2": -0.06, "Au3": -0.04, "Au4": -0.03}, "mean_basin_volumes_Å3": {"Pd": 15.4, "Au": 17.4}}, "ground_state": {"method": "r²SCAN", "program": "our DFT code", "energy_above_hull_meV_per_atom": 45, "magnetic_order": "none"}, "notes_on_the_results": {"notes": ["The remaining notes are on the crystal's structure and ground state.", "Another structure of this formula, one from Alexandria in space group C2/m too but with its atoms arranged differently, lies 15 meV per atom below the crystal."]}, "run_times": {"this_property": ["Our DFT code, r²SCAN single point with Bader charges (12 atoms, 540 k-points): 34 s on 16 vCPUs (Intel Xeon)."]}}